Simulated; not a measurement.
{"fragment": "SiF3", "formula": "SiF3", "face": "TaSi₂(10-12)", "about": "Part of a network of reactions for the thermal atomic layer deposition of TaSi2 on itself. The slab was cut from the crystal at rev-vdW-DF2's lattice (a = 4.800, c = 6.586 Å), and is 7.6 Å thick, with its lowest 52% of atoms held and Si outermost. In rev-vdW-DF2 it had the lowest surface energy of 24 endings of 6 low-index faces that aren't polar, each in its smallest cell, at chemical potentials midway between those of the film's equilibria with its two neighbouring solids. In rev-vdW-DF2's tests of this slab with Cl, CO and an adatom, a finer k-mesh than the energies' moved an energy of adsorption by up to 0.009 eV (0.6%), a wider cell (where the site was the same) by 0.01 eV (0.7%), and more held layers by 0.06 eV (3.8%), where the percentages are of those energies' mean size.", "method": "Plane-wave PAW DFT. rev-vdW-DF2 made the structures and vibrations, from starts that learned potentials proposed, and r²SCAN+rVV10, optB88-vdW and RPBE are single points on those structures. optB88-vdW is close kin to rev-vdW-DF2, so their agreement shows little, and RPBE has no dispersion, so it binds large fragments too weakly. A star marks what is adsorbed. Each fragment is alone in its cell on a clean face, where a film that grows is crowded and rough. Energies are electronic, with no zero-point energy unless they say so. The slab is Ta27Si60, with its lowest 45 atoms held, in a cell of 1.53 nm² by 22.5 Å, with a dipole correction. Its k-mesh is 2×2 shifted for structures and 3×3 shifted for energies, which are extrapolated from a Gaussian smearing of 0.2 eV. Each energy had a search for lower electronic states. rev-vdW-DF2's also tested for a magnet, and the other methods have spin only where it found one. Free molecules and solids were relaxed in rev-vdW-DF2 too, in cells and meshes of their own, and each method has one cutoff for them and the slab. Atoms count as bonded within 1.22 times the sum of their covalent radii plus 0.1 Å, and hollows of different stacking aren't told apart. Wavenumbers are with the slab held still, so by the reduced mass the stretch of a bond to one of its atoms is too low, by up to about half where that atom is much the lighter.", "search": "The learned potential PET-MAD relaxed 112 starts, which were made by docking it at random sites. It then tried 64 changes to the lowest. Another learned potential relaxed 144 more starts. DFT relaxed 5 of the proposed structures.", "known_errors": ["Against 9 binding energies of H, O and small molecules on Ru, Rh and Ir, derived from measurements, the mean absolute error was 0.33 eV (29% of the mean size) in rev-vdW-DF2, 0.49 (43%) in r²SCAN+rVV10, 0.33 (29%) in optB88-vdW and 0.29 (25%) in RPBE. In rev-vdW-DF2, all of them were too strong. RPBE's error is mostly that of NH₃ and two alkanes, which it binds too weakly or not at all. In rev-vdW-DF2, 7 differences between them of over 0.2 eV (0.61 on average) were 25% off, and 100% had the right sign. So rev-vdW-DF2 missed our pass mark (0.2 eV and 25%, with differences under 50% off and 85% right in sign). Trends between faces are barely tested. No measured case had a halogen, a precursor or a large ligand, or was on Mo or a compound.", "A random 75 early fragments were searched again, about three times as hard and from another seed. In rev-vdW-DF2 that found a state over 0.1 eV lower (3% of a mean formation energy) in 6 of them, by at most 0.8 eV. The larger ones among them had had about 50 to 65 starts on PET-MAD, where later ones have 112."], "first_starts_that_became_something_else_on_PET-MAD": {"SiF2* + F*": 1}, "formation_energy_eV": {"reaction": "3 HF(g) + SiH4(g) → SiF3* + 3.5 H2(g)", "rev-vdW-DF2": -4.45, "r²SCAN+rVV10": -4.72, "optB88-vdW": -4.62, "RPBE": -3.61, "range": "1.11 eV, 26% of their mean size (0.27 eV without RPBE)", "signs": "agree"}, "in_rev-vdW-DF2": {"bonded": "Si to 1 Ta", "bonds_to_the_slab_Å": {"Si2–Ta(s)": [2.64]}, "own_bonds_Å": {"F1–Si2": 1.61, "Si2–F3": 1.62, "Si2–F4": 1.62}, "bader_charge_e": -0.41, "bader_charges_e": {"F1": -0.86, "Si2": 2.18, "F3": -0.87, "F4": -0.86}, "work_function_eV": {"clean": 4.94, "with_it": 5.52}, "d_band_centre_of_the_bonded_atoms_when_clean_eV": 0.62, "largest_move_of_a_slab_atom_Å": 0.08, "wavenumbers_cm-1": "30 39 47 147 151 157 288 295 411 753 829 841", "poses_and_their_eV_above_it_on_the_structures_mesh": [["Si to 1 Ta", 0.0], ["Si to 1 Si", 0.12], ["Si to 1 Ta", 0.19], ["Si to 1 Si and 2 Ta; F to 1 Ta", 0.38]], "structure_Å": "F1 0.00 0.00 2.51; Si2 1.14 -0.96 1.89; F3 0.85 -2.40 2.56; F4 2.49 -0.48 2.64; Ta(s) 1.30 -0.93 -0.75"}, "run_times": ["a search for a fragment's poses with the learned potential PET-MAD (91 atoms): 501 s on 16 vCPUs (AMD EPYC).", "relaxations with a learned potential, and not DFT (91 atoms): 23 s on one shared H100.", "rev-vdW-DF2 relaxation of a slab, 6 runs (87 to 91 atoms): 36 to 231 s each on 16 vCPUs (AMD EPYC).", "rev-vdW-DF2 single point on a slab, with a search for lower electronic states, 3 runs (87 to 91 atoms): 24 to 359 s each on 16 vCPUs (AMD EPYC).", "r²SCAN+rVV10 single point on a slab, with a search for lower electronic states, 2 runs (87 to 91 atoms): 109 to 195 s each on 16 vCPUs (AMD EPYC).", "optB88-vdW single point on a slab, with a search for lower electronic states, 2 runs (87 to 91 atoms): 45 to 72 s each on 16 vCPUs (AMD EPYC).", "RPBE single point on a slab, with a search for lower electronic states, 2 runs (87 to 91 atoms): 39 to 82 s each on 16 vCPUs (AMD EPYC).", "rev-vdW-DF2 force constants of an adsorbate by finite differences in the DFT code (91 atoms): 566 s on 16 vCPUs (AMD EPYC)."]}